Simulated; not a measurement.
{"formula": "FeCl3", "space_group": "P312", "property": "electronic permittivity and Born charges", "method": {"name": "HSE06 perturbation theory, with the ions held, on the structure from r²SCAN+U+rVV10 (U = 2.5 eV on Fe), in its magnetic order", "program": "dft", "known_error": "In our tests of HSE06 on 15 magnetic insulators, beside four in which it gave no value or didn't finish, the electronic permittivity was typically 6% from the measured one, and no crystal's mean error was much over 10%, except in two compounds of Eu, whose values were 20 and 51% too high, but no tested crystal was made of layers or chains."}, "notes": ["The indices and the reflectance, at normal incidence, hold well below the gap and above the vibrations, and the polarisability is by Clausius and Mossotti's relation. A single permittivity is a mean over directions, and the single index and the reflectance follow from the mean electronic permittivity. The principal indices are listed lowest first, and the birefringence is their spread.", "Tensors have x along a and y in the plane of a and b, and a Born tensor is that of the atom at its site's listed position, with a row for each direction of the field. An element's sites are numbered in the structure's order.", "The structure's stability wasn't tested in HSE06.", "The remaining notes are on the crystal's structure and ground state.", "In our tests on five chlorides and bromides, the gap in r²SCAN with a U was up to 1.5 eV too narrow.", "r²SCAN+U+rVV10 can choose the wrong magnetic order, or give one to a crystal that really has none."], "structure": {"cell": {"a": 6.067, "c": 17.413}, "sites": [["Fe", "1a", 0, 0, 0], ["Fe", "1c", "1/3", "2/3", 0], ["Fe", "2g", 0, 0, 0.3324], ["Fe", "2i", "2/3", "1/3", 0.3326], ["Cl", "6l", 0.0219, 0.3336, 0.0785], ["Cl", "6l", 0.3331, 0.0199, 0.4107], ["Cl", "6l", 0.3337, 0.0225, 0.7462]], "relaxed_in": "r²SCAN+U+rVV10 (U = 2.5 eV on Fe)", "starting_structure": "a calculated one from the Open Quantum Materials Database"}, "values": {"electronic_permittivity": 4.03, "refractive_index": 2.01, "principal_refractive_indices": [1.815, 2.098, 2.098], "birefringence": 0.284, "reflectance_below_the_gap": 0.112, "electronic_polarisability_Å3_per_formula_unit": 11.1, "electronic_permittivity_tensor": [[4.4, 0, 0], [0, 4.4, 0], [0, 0, 3.29]], "born_charges_e": [{"site": "Fe1", "mean": 3.31, "tensor": [[4.01, 0, 0], [0, 4.01, 0], [0, 0, 1.91]]}, {"site": "Fe2", "mean": 3.3, "tensor": [[4.0, 0, 0], [0, 4.0, 0], [0, 0, 1.91]]}, {"site": "Fe3", "mean": 3.32, "tensor": [[4.03, 0.01, 0], [-0.01, 4.03, 0], [0, 0, 1.91]]}, {"site": "Fe4", "mean": 3.32, "tensor": [[4.02, -0.01, 0], [0.01, 4.02, 0], [0, 0, 1.91]]}, {"site": "Cl1", "mean": -1.1, "tensor": [[-0.63, 0.01, 0.24], [0, -2.04, 0], [0.27, 0, -0.64]]}, {"site": "Cl2", "mean": -1.11, "tensor": [[-1.7, -0.62, -0.14], [-0.62, -0.99, 0.24], [-0.14, 0.24, -0.64]]}, {"site": "Cl3", "mean": -1.1, "tensor": [[-1.7, -0.61, -0.12], [-0.61, -0.98, 0.2], [-0.13, 0.23, -0.64]]}]}, "ground_state": {"method": "r²SCAN+U+rVV10", "program": "dft", "energy_above_hull_meV_per_atom": 0, "magnetic_order": "antiferromagnetic"}, "run_times": {"this_property": ["HSE06 single point (48 atoms, 9 k-points, spin-polarised): 3.1 min on 16 vCPUs (Intel Xeon).", "HSE06 DFPT permittivity and Born charges with their ground state (48 atoms, 9 k-points, further k-points of its own for the field's response, spin-polarised): 34 min on 32 vCPUs (AMD EPYC).", "Together these used 19 vCPU-hours."]}}